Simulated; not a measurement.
{"formula": "Cu2MgSnS4", "space_group": "I-42m", "property": "point defect", "of": {"defect": "Sn on Mg's site"}, "method": {"name": "r²SCAN supercell at one k-point, searched from several starting structures in PBEsol, corrected for its size, and set against HSE06's band edges", "program": "VASP 6.6.1, with our DFT code for the band edges and the permittivity, and pydefect 0.10.1 for the correction"}, "notes": ["Charges from +2 to 0 were calculated, in a supercell of 48 atoms whose images lie 10.3 Å apart. There, at one mean-value k-point, away from Γ, VASP relaxed eleven defect structures with PBEsol, and then, with r²SCAN, the best at each charge that the defect held. A relaxation stops, often at its first step in the second functional, once it is predicted to gain under 4 meV more in the first or 8 meV in the second, and that gain is counted. One that runs out of steps may have up to 50 meV left. The size correction (after Kumagai and Oba) uses a static permittivity of 9.9 to 10.2 by axis.", "The remaining notes are on the crystal's structure and ground state.", "r²SCAN puts Cu's and Ag's filled d levels too high, so such a compound's gap is typically 0.6 to 1.1 eV too narrow, and can close."], "caution": "Some of these results are doubtful; see the notes after them.", "structure": {"cell": {"a": 5.523, "c": 10.813}, "sites": [["Cu", "4d", 0, 0.5, 0.25], ["Mg", "2a", 0, 0, 0], ["Sn", "2b", 0, 0, 0.5], ["S", "8i", 0.2484, 0.2484, 0.3641]], "relaxed_in": "r²SCAN", "starting_structure": "a calculated one, made by putting other elements into a structure from the Materials Project or the Crystallography Open Database and relaxing it with the learned potential PET-OMat"}, "values": {"host_band_gap_eV": 1.48, "stable_charges": [2, 1, 0], "further_charges_may_be_stable": true, "transition_levels": [{"charges": "+2/+1", "above_valence_band_eV": 0.57, "below_conduction_band_eV": 0.91}, {"charges": "+1/0", "above_valence_band_eV": 0.84, "below_conduction_band_eV": 0.64}], "formation_energy_with_fermi_level_at_valence_band_top_eV": {"+2": -0.33, "+1": 0.25, "0": 1.09}, "formation_energy_with_fermi_level_in_mid_gap_eV": 0.99, "growth_for_these_energies": {"favours_the_defect": "most", "chemical_potentials_from_elements_at_0_K_eV": {"Sn": -0.14, "Mg": -2.52}, "in_equilibrium_with": ["the phases into which the crystal would decompose, in its place", "solid MgS from the Materials Project", "solid SnS from the Materials Project"]}, "unpaired_electrons": {"+2": 0, "+1": 1, "0": 0}, "capture_of_a_carrier": {"charge_before": 0, "captures": "hole", "zero_phonon_line_eV": 0.84, "relaxation_energy_eV": 0.27, "mean_phonon_energy_meV": 25, "huang_rhys_factor": 10.9, "classical_barrier_to_nonradiative_capture_eV": 0.29, "emission_peak_if_radiative_eV": 0.57, "emission_width_at_300_K_eV": 0.29}}, "ground_state": {"method": "r²SCAN", "program": "our DFT code", "energy_above_hull_meV_per_atom": 19, "magnetic_order": "none"}, "notes_on_the_results": {"notes": ["Aligned by the mean electrostatic potential, HSE06's valence-band top lies 0.73 eV below r²SCAN's, and its conduction-band bottom 0.11 eV above r²SCAN's, whose gap is 0.64 eV with the supercell's settings. These values leave out spin–orbit coupling, which narrows the ground state's gap by 0.03 eV. Unless it is said below, a deep level stays put while those edges move, so its depth changes by that edge's shift.", "At a charge of +2, it has 4 S at 2.49 Å, where Mg had 4 S at 2.45 Å. At a charge of +1, with one unpaired electron and 74% of the atoms' spin on one Sn and four S, it has 4 S at 2.61 Å, where Mg had 4 S at 2.45 Å. At a charge of 0, it has 4 S at 2.71 to 2.75 Å, where Mg had 4 S at 2.45 Å, and lies 0.3 Å off the site.", "These energies put the crystal 19 meV per atom above its competing phases of other formulas, which is within the functional's error, so it is taken as level with them, which narrows the chemical potentials' range or fixes them.", "At a charge of 0 the defect can capture a hole from the valence-band top, which frees 0.84 eV. The atoms then move, by 4.4 amu^½ Å in mass-weighted distance, and give 0.27 eV to phonons, so the emission peaks at 0.57 eV. Of that relaxation, 0.05 eV is the correction for the cell's size, mostly for the ions' polarisation beyond it. The motion and its forces are only those within the cell. By the forces that set off that motion, the phonons' mean energy is 25 meV, and so the Huang–Rhys factor is 11. That makes the band 0.20 eV wide at half its height in the cold, and 0.29 eV at 300 K. The two states' parabolas cross 0.29 eV up, which is the classical barrier to capture without light. Any error in HSE06's gap passes into these energies. Stiff modes rule the phonons' mean energy, so the Huang–Rhys factor is a lower bound. In our tests in GaN, this method's emission peaks were 0.15 to 0.9 eV too low.", "No run was made at a negative charge, since the search stops where PBEsol shows no level of the defect's own for more electrons, so such a state isn't ruled out.", "With the Fermi level less than 0.16 eV above the valence-band top its energy is below zero, so it would form until it had pushed the Fermi level back.", "The level (+2/+1) lies inside r²SCAN's own valence band, and would leave the gap if it moved with that edge to HSE06's. Only the nearest neighbours are listed, so longer bonds may be left out."], "on_the_method": {"known_error": "This sort of defect wasn't checked systematically, but donors' levels deeper than 0.1 eV were 0.4 eV from measured ones on average, and anion vacancies' 0.6 eV; formation energies were 0.5 eV off for Schottky and Frenkel pairs, nearly all in halides, and a like calculation of neutral oxygen vacancies was 0.8 eV off."}}, "run_times": {"this_property": ["Our DFT code, HSE06 single point with band energies (8 atoms, 5×5×5 k-mesh, bands at 1 k-point): 47 s on 16 vCPUs (AMD EPYC).", "Our DFT code, r²SCAN single point with band energies (8 atoms, 147 k-points, bands at 4 k-points): 9 s on 4 vCPUs (AMD EPYC).", "Our DFT code, r²SCAN DFPT Γ-point phonons, permittivity and Born charges with their ground state (8 atoms, 245 k-points, 980-point k-mesh for the density and further k-points of its own for the field's response): 80 s on 16 vCPUs (AMD EPYC).", "pydefect, finite-size charge corrections, 10 runs: 1 to 2 s each on 4 vCPUs, summing to 16 s.", "Its runs, timed or not, include those on the perfect crystal, and any on an element, but not those behind its hull of competing phases."]}}